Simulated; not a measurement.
{"formula": "TiMnPd2", "space_group": "I4/mmm", "property": "Bader charges", "method": {"name": "r²SCAN, with Bader's analysis of the density", "program": "our DFT code", "known_error": "In our tests on over 100 crystals, our DFT code's and VASP's mean charges of an element differed by 0.01 e in the median, and by about 0.3 e at most, in perchlorates, where our DFT code's match a calculation with all the electrons."}, "notes": ["A Bader charge is not an oxidation state: in a salt it's usually smaller, and in an alloy it also counts how the atoms share the space.", "Our own script averages the atoms' charges, and gives any maximum of the density on a bond between two like atoms of a non-metal or metalloid to those atoms.", "Electrons between the atoms, as in an electride, count as an atom's unless the density has a maximum there.", "The remaining notes are on the crystal's structure and ground state.", "r²SCAN can give a metal moments that are too large, or that the real one lacks, and can choose the wrong order."], "structure": {"cell": {"a": 4.001, "c": 7.507}, "sites": [["Ti", "2a", 0, 0, 0], ["Mn", "2b", 0, 0, 0.5], ["Pd", "4d", 0, 0.5, 0.25]], "relaxed_in": "r²SCAN", "starting_structure": "a calculated one from the Alexandria database"}, "values": {"mean_charges_e": {"Ti": 1.43, "Mn": 0.59, "Pd": -1.01}, "mean_basin_volumes_Å3": {"Ti": 10.2, "Mn": 12.2, "Pd": 18.9}}, "ground_state": {"method": "r²SCAN", "program": "our DFT code", "energy_above_hull_meV_per_atom": 18, "magnetic_order": "antiferromagnetic"}, "run_times": {"this_property": ["Our DFT code, r²SCAN single point with Bader charges (8 atoms, 720 k-points, spin-polarised): 43 s on 4 vCPUs (AMD EPYC)."]}}